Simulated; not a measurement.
{"formula": "LiTl3Sb2S6", "space_group": "C2/m", "property": "band gap", "method": {"name": "HSE06, without phonons or spin–orbit coupling, but for the values that name the coupling", "program": "dft", "known_error": "In our tests HSE06 closed several narrow gaps, of up to 0.3 eV, and an optical one of 0.75 eV. A zero can also be false where the real crystal has a lower symmetry."}, "notes": ["The calculation keeps the crystal's symmetry, so it could miss a gap that needs orbitals or charges to order, or atoms to pair."], "structure": {"cell": {"a": 6.661, "b": 11.695, "c": 7.647, "beta": 106.12}, "sites": [["Li", "2a", 0, 0, 0], ["Tl", "2d", 0, 0.5, 0.5], ["Tl", "4h", 0, 0.1582, 0.5], ["Sb", "4g", 0, 0.3341, 0], ["S", "4i", 0.2771, 0, 0.8154], ["S", "8j", 0.2445, 0.1718, 0.2111]], "relaxed_in": "r²SCAN", "starting_structure": "a calculated one from the Alexandria database"}, "values": {"band_gap_eV": 0.0, "band_gap_with_spin_orbit_eV": 0.0}, "ground_state": {"method": "r²SCAN", "program": "dft", "energy_above_hull_meV_per_atom": 70, "band_gap_eV": 0.0, "band_gap_with_spin_orbit_eV": 0.0, "magnetic_order": "none"}, "notes_on_the_results": {"notes": ["When HSE06 is made self-consistent with spin–orbit coupling, there is still no gap."]}, "run_times": {"this_property": ["HSE06 single point with band energies (12 atoms, 4×4×4 k-mesh, bands at 7 k-points): 26 s on 16 vCPUs (Intel Xeon).", "r²SCAN+SOC single point with band energies (12 atoms, 100 k-points, with a search for the band edges over many further k-points): 42 s on 16 vCPUs (Intel Xeon).", "HSE06+SOC single point with band energies (12 atoms, 4×4×4 k-mesh, bands at 4 k-points): 3.2 min on 32 vCPUs (Intel Xeon).", "Together these used 2.0 vCPU-hours."]}}